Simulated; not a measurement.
{"material": "AgMg(110) on Mg-ended MgB₂(0001) (aluminium diboride structure)", "family": "metal films on borides", "design": {"metal": "AgMg(110)", "substrate": "MgB2(0001):Mg"}, "interface": "AgMg(110) on Mg-ended MgB₂(0001) (aluminium diboride structure)", "metal_structure": "caesium chloride", "model": "A clean film on a clean face, at 0 K. It is strained to a common cell with at least six of its atoms to a layer, and never to a smaller one or a multiple of that, even where the two lattices match, so it usually meets the face at many different sites. The work of adhesion is the work to part them, or twice the metal's surface energy if that is less. The contact angle follows from it by the Young–Dupré equation.", "method": "r²SCAN+rVV10 with PAW at 450 eV, in the DFT code. The learned potential PET-MAD searched for the face's reconstruction and the film's placing, and DFT relaxed the lowest that it found, with the ceramic's lower half held and the film's outer layers rigid. There is no dipole correction. Each material's crystal and surface energy, and an insulator's band edges, were calculated once beforehand, and aren't among this design's timed runs.", "check_against_measurements": {"summary": "The work of adhesion was compared with published wetting, mostly read at second hand (Samsonov 1973, Passerone 2006 and 2007, and others). Nearly all is of liquid drops, whose works were divided by 0.78, the median ratio of the liquids' measured tensions to the calculated surface energies. On 18 pairs, changes were 1.21 J/m² off, against 1.36 for predicting none. All 18 were calculated to wet fully, though 13 were measured at over 90°, perhaps on oxidised faces. Each value is then twice the metal's surface energy, whatever the substrate. With one disputed pair, Cu on TiB₂, the method is no better than predicting no change. The height is unchecked. Those pairs are all on TiB₂, ZrB₂ and HfB₂, so the other borides are unchecked, as are films of Sb, Bi and compounds.", "properties": {"work of adhesion": {"bar": "missed, with an error in a change of 1.21 J/m² where at most 0.45 was allowed, and 55% of signs right where 80% were needed", "least_change_taken_as_resolved": "1.3 J/m²"}}}, "warnings": ["This face's ending names its highest atoms, or an ionic crystal's highest cation, which needn't make up its whole outer plane.", "The film is perfectly ordered, and none of its elements is let gather at a face. Its contact angle is only formal."], "work_of_adhesion_J_per_m2": 2.02, "work_to_part_J_per_m2": 2.02, "work_to_part_before_sides_relax_J_per_m2": 2.15, "work_to_part_by_PET_MAD_J_per_m2": 1.81, "given_back_as_sides_relax_J_per_m2": {"film": 0.13, "ceramic": 0.01}, "contact_angle_degrees": 31, "metal_surface_energy_J_per_m2": 1.09, "ceramic_surface_energy_mean_of_both_faces_J_per_m2": 2.31, "first_layer_above_highest_ceramic_atom_angstrom": 2.47, "first_layer_to_nearest_ceramic_atom": {"Ag–Mg": {"least_angstrom": 2.78, "mean_angstrom": 2.81, "film_atoms": 6, "film_atoms_near_the_least": 6, "near_means_within_angstrom": 0.35}, "Ag–B": {"least_angstrom": 4.07, "mean_angstrom": 4.11, "film_atoms": 6, "film_atoms_near_the_least": 6, "near_means_within_angstrom": 0.35}, "Mg–Mg": {"least_angstrom": 3.02, "mean_angstrom": 3.04, "film_atoms": 6, "film_atoms_near_the_least": 6, "near_means_within_angstrom": 0.35}, "Mg–B": {"least_angstrom": 4.31, "mean_angstrom": 4.34, "film_atoms": 6, "film_atoms_near_the_least": 6, "near_means_within_angstrom": 0.35}}, "in_the_top_angstrom_of_a_cell_of_the_bare_face": "1 Mg", "area_angstrom2": 89.6, "film_principal_strains": [0.0209, -0.0426], "angle_as_laid_between_film_shortest_in_plane_bond_and_face_shortest_repeat_degrees": 0.0, "k_mesh": [3, 3, 1], "crystals": ["MgB₂ is indexed in P6/mmm, with a = 3.067 Å, c = 3.504 Å, as DFT relaxed it. It started from the Crystallography Open Database's entry 1000026, which PET-MAD relaxed first.", "AgMg is indexed in Pm-3m, with a = 3.288 Å, as DFT relaxed it. It started from the Crystallography Open Database's entry 1509456, which PET-MAD relaxed first."], "structure_relaxed_by_PET_MAD": {"cell_angstrom": [[7.669, -2.657, 0.0], [3.068, 10.626, 0.0], [0.0, 0.0, 29.106]], "elements": ["Mg", "Mg", "Mg", "Mg", "Mg", "Mg", "Mg", "Mg", "Mg", "Mg", "Mg", "B", "B", "B", "B", "B", "B", "B", "B", "B", "B", "B", "B", "B", "B", "B", "B", "B", "B", "B", "B", "B", "B", "Mg", "Mg", "Mg", "Mg", "Mg", "Mg", "Mg", "Mg", "Mg", "Mg", "Mg", "B", "B", "B", "B", "B", "B", "B", "B", "B", "B", "B", "B", "B", "B", "B", "B", "B", "B", "B", "B", "B", "B", "Mg", "Mg", "Mg", "Mg", "Mg", "Mg", "Mg", "Mg", "Mg", "Mg", "Mg", "B", "B", "B", "B", "B", "B", "B", "B", "B", "B", "B", "B", "B", "B", "B", "B", "B", "B", "B", "B", "B", "B", "Mg", "Mg", "Mg", "Mg", "Mg", "Mg", "Ag", "Ag", "Ag", "Ag", "Ag", "Ag", "Mg", "Mg", "Mg", "Mg", "Mg", "Mg", "Ag", "Ag", "Ag", "Ag", "Ag", "Ag", "Mg", "Mg", "Mg", "Mg", "Mg", "Mg", "Ag", "Ag", "Ag", "Ag", "Ag", "Ag", "Mg", "Mg", "Mg", "Mg", "Mg", "Mg", "Ag", "Ag", "Ag", "Ag", "Ag", "Ag"], "positions_angstrom": [[4.562, 7.984, 14.15], [7.64, 8.017, 14.083], [3.092, 5.278, 14.118], [6.145, 5.306, 14.176], [9.194, 5.33, 14.121], [1.589, 2.65, 14.078], [4.642, 2.599, 14.081], [7.725, 2.63, 14.145], [3.023, 10.626, 14.089], [3.071, 0.031, 14.047], [6.136, -0.038, 14.049], [9.211, 3.538, 12.477], [4.607, 6.196, 12.47], [7.686, 0.88, 12.446], [3.085, 3.535, 12.443], [6.154, 3.538, 12.465], [6.131, -1.778, 12.413], [1.533, 0.881, 12.435], [4.611, 0.878, 12.41], [7.662, 6.197, 12.483], [3.062, 8.851, 12.443], [6.122, 8.852, 12.455], [3.069, 7.079, 12.479], [6.125, 7.08, 12.465], [1.549, 4.423, 12.439], [4.618, 4.421, 12.48], [7.673, 4.422, 12.468], [7.676, -0.89, 12.435], [3.079, 1.77, 12.41], [6.156, 1.765, 12.453], [9.194, 7.082, 12.45], [4.59, 9.737, 12.445], [4.599, -0.886, 12.412], [4.598, 7.966, 10.706], [7.662, 7.965, 10.7], [3.074, 5.316, 10.71], [6.137, 5.313, 10.713], [9.2, 5.311, 10.71], [1.538, 2.66, 10.694], [4.611, 2.661, 10.699], [7.675, 2.66, 10.706], [-0.002, -0.003, 10.695], [3.064, -0.002, 10.691], [6.14, 0.001, 10.691], [9.202, 3.542, 8.992], [4.601, 6.199, 8.992], [7.669, 0.886, 8.992], [3.068, 3.542, 8.992], [6.135, 3.542, 8.992], [6.135, -1.771, 8.992], [1.534, 0.886, 8.992], [4.601, 0.886, 8.992], [7.669, 6.199, 8.992], [3.068, 8.855, 8.992], [6.135, 8.855, 8.992], [3.067, 7.084, 8.992], [6.135, 7.084, 8.992], [1.534, 4.428, 8.992], [4.601, 4.428, 8.992], [7.669, 4.428, 8.992], [7.669, -0.886, 8.992], [3.067, 1.771, 8.992], [6.135, 1.771, 8.992], [9.202, 7.084, 8.992], [4.601, 9.741, 8.992], [4.601, -0.886, 8.992], [4.607, 7.968, 7.206], [7.674, 7.968, 7.206], [3.073, 5.312, 7.206], [6.141, 5.312, 7.206], [9.208, 5.312, 7.206], [1.54, 2.655, 7.206], [4.607, 2.655, 7.206], [7.675, 2.655, 7.206], [0.006, -0.001, 7.206], [3.073, -0.001, 7.206], [6.141, -0.001, 7.206], [9.204, 3.537, 5.5], [4.603, 6.194, 5.5], [7.671, 0.88, 5.5], [3.069, 3.537, 5.5], [6.137, 3.537, 5.5], [6.137, -1.776, 5.5], [1.536, 0.88, 5.5], [4.603, 0.88, 5.5], [7.671, 6.194, 5.5], [3.069, 8.85, 5.5], [6.137, 8.85, 5.5], [3.082, 7.087, 5.5], [6.15, 7.087, 5.5], [1.548, 4.431, 5.5], [4.616, 4.431, 5.5], [7.684, 4.431, 5.5], [7.684, -0.882, 5.5], [3.082, 1.774, 5.5], [6.15, 1.774, 5.5], [9.217, 7.087, 5.5], [4.616, 9.744, 5.5], [4.616, -0.882, 5.5], [10.533, -4.002, 16.696], [12.024, 1.351, 16.716], [8.468, -1.333, 16.692], [15.646, 3.957, 16.716], [9.999, 3.982, 16.735], [14.072, -1.319, 16.694], [11.264, -1.294, 16.455], [12.822, 3.964, 16.524], [9.208, 1.384, 16.466], [13.339, -4.029, 16.458], [10.796, 6.577, 16.472], [14.845, 1.347, 16.52], [12.305, -2.66, 18.913], [13.837, 2.653, 18.945], [10.244, 0.005, 18.92], [6.696, -2.669, 18.92], [11.806, 5.313, 18.937], [8.2, 2.65, 18.936], [9.504, -2.652, 18.969], [11.018, 2.657, 18.995], [7.436, -0.008, 18.965], [14.621, 5.314, 18.975], [8.984, 5.308, 18.997], [13.053, -0.005, 18.97], [10.515, -3.987, 21.281], [12.049, 1.326, 21.281], [8.47, -1.33, 21.281], [15.627, 3.983, 21.281], [10.004, 3.983, 21.281], [14.094, -1.33, 21.281], [11.282, -1.33, 21.281], [12.816, 3.983, 21.281], [9.237, 1.326, 21.281], [13.327, -3.987, 21.281], [10.771, 6.639, 21.281], [14.861, 1.326, 21.281], [12.304, -2.659, 23.606], [13.838, 2.654, 23.606], [10.259, -0.002, 23.606], [6.681, -2.659, 23.606], [11.793, 5.311, 23.606], [8.214, 2.654, 23.606], [9.492, -2.659, 23.606], [11.026, 2.654, 23.606], [7.447, -0.002, 23.606], [14.605, 5.311, 23.606], [8.981, 5.311, 23.606], [13.071, -0.002, 23.606]]}, "structure_relaxed_by_DFT": {"cell_angstrom": [[7.669, -2.657, 0.0], [3.068, 10.626, 0.0], [0.0, 0.0, 29.106]], "elements": ["Mg", "Mg", "Mg", "Mg", "Mg", "Mg", "Mg", "Mg", "Mg", "Mg", "Mg", "B", "B", "B", "B", "B", "B", "B", "B", "B", "B", "B", "B", "B", "B", "B", "B", "B", "B", "B", "B", "B", "B", "Mg", "Mg", "Mg", "Mg", "Mg", "Mg", "Mg", "Mg", "Mg", "Mg", "Mg", "B", "B", "B", "B", "B", "B", "B", "B", "B", "B", "B", "B", "B", "B", "B", "B", "B", "B", "B", "B", "B", "B", "Mg", "Mg", "Mg", "Mg", "Mg", "Mg", "Mg", "Mg", "Mg", "Mg", "Mg", "B", "B", "B", "B", "B", "B", "B", "B", "B", "B", "B", "B", "B", "B", "B", "B", "B", "B", "B", "B", "B", "B", "Mg", "Mg", "Mg", "Mg", "Mg", "Mg", "Ag", "Ag", "Ag", "Ag", "Ag", "Ag", "Mg", "Mg", "Mg", "Mg", "Mg", "Mg", "Ag", "Ag", "Ag", "Ag", "Ag", "Ag", "Mg", "Mg", "Mg", "Mg", "Mg", "Mg", "Ag", "Ag", "Ag", "Ag", "Ag", "Ag", "Mg", "Mg", "Mg", "Mg", "Mg", "Mg", "Ag", "Ag", "Ag", "Ag", "Ag", "Ag"], "positions_angstrom": [[4.565, 7.986, 14.167], [7.64, 8.01, 14.12], [3.082, 5.29, 14.144], [6.138, 5.311, 14.187], [9.191, 5.331, 14.146], [1.567, 2.652, 14.113], [4.629, 2.615, 14.116], [7.708, 2.639, 14.162], [3.03, 10.634, 14.119], [3.059, 0.027, 14.093], [6.138, -0.024, 14.092], [9.205, 3.539, 12.492], [4.603, 6.197, 12.493], [7.677, 0.881, 12.47], [3.076, 3.536, 12.469], [6.144, 3.539, 12.486], [6.132, -1.776, 12.454], [1.531, 0.882, 12.464], [4.606, 0.879, 12.451], [7.662, 6.198, 12.498], [3.064, 8.854, 12.476], [6.126, 8.854, 12.481], [3.066, 7.086, 12.495], [6.127, 7.086, 12.488], [1.538, 4.429, 12.473], [4.609, 4.427, 12.497], [7.668, 4.428, 12.492], [7.67, -0.883, 12.463], [3.069, 1.776, 12.453], [6.144, 1.772, 12.478], [9.194, 7.089, 12.473], [4.592, 9.744, 12.471], [4.595, -0.879, 12.452], [4.599, 7.966, 10.732], [7.666, 7.965, 10.727], [3.069, 5.315, 10.733], [6.135, 5.313, 10.736], [9.201, 5.311, 10.734], [1.535, 2.659, 10.722], [4.604, 2.66, 10.726], [7.671, 2.66, 10.73], [-0.002, -0.003, 10.722], [3.066, -0.002, 10.72], [6.136, 0.001, 10.72], [9.202, 3.542, 8.992], [4.601, 6.199, 8.992], [7.669, 0.886, 8.992], [3.068, 3.542, 8.992], [6.135, 3.542, 8.992], [6.135, -1.771, 8.992], [1.534, 0.886, 8.992], [4.601, 0.886, 8.992], [7.669, 6.199, 8.992], [3.068, 8.855, 8.992], [6.135, 8.855, 8.992], [3.067, 7.084, 8.992], [6.135, 7.084, 8.992], [1.534, 4.428, 8.992], [4.601, 4.428, 8.992], [7.669, 4.428, 8.992], [7.669, -0.886, 8.992], [3.067, 1.771, 8.992], [6.135, 1.771, 8.992], [9.202, 7.084, 8.992], [4.601, 9.741, 8.992], [4.601, -0.886, 8.992], [4.607, 7.968, 7.206], [7.674, 7.968, 7.206], [3.073, 5.312, 7.206], [6.141, 5.312, 7.206], [9.208, 5.312, 7.206], [1.54, 2.655, 7.206], [4.607, 2.655, 7.206], [7.675, 2.655, 7.206], [0.006, -0.001, 7.206], [3.073, -0.001, 7.206], [6.141, -0.001, 7.206], [9.204, 3.537, 5.5], [4.603, 6.194, 5.5], [7.671, 0.88, 5.5], [3.069, 3.537, 5.5], [6.137, 3.537, 5.5], [6.137, -1.776, 5.5], [1.536, 0.88, 5.5], [4.603, 0.88, 5.5], [7.671, 6.194, 5.5], [3.069, 8.85, 5.5], [6.137, 8.85, 5.5], [3.082, 7.087, 5.5], [6.15, 7.087, 5.5], [1.548, 4.431, 5.5], [4.616, 4.431, 5.5], [7.684, 4.431, 5.5], [7.684, -0.882, 5.5], [3.082, 1.774, 5.5], [6.15, 1.774, 5.5], [9.217, 7.087, 5.5], [4.616, 9.744, 5.5], [4.616, -0.882, 5.5], [10.549, -4.008, 16.769], [12.025, 1.354, 16.787], [8.472, -1.331, 16.767], [15.644, 3.958, 16.79], [10.0, 3.986, 16.803], [14.059, -1.311, 16.768], [11.256, -1.293, 16.515], [12.819, 3.967, 16.576], [9.205, 1.386, 16.525], [13.356, -4.032, 16.513], [10.797, 6.583, 16.53], [14.85, 1.348, 16.572], [12.304, -2.66, 18.967], [13.835, 2.654, 19.003], [10.241, 0.005, 18.976], [6.696, -2.666, 18.977], [11.804, 5.313, 18.994], [8.198, 2.653, 18.992], [9.505, -2.658, 19.036], [11.017, 2.657, 19.062], [7.434, -0.003, 19.036], [14.621, 5.309, 19.05], [8.985, 5.308, 19.063], [13.051, -0.001, 19.048], [10.513, -3.987, 21.339], [12.047, 1.326, 21.339], [8.468, -1.331, 21.339], [15.626, 3.982, 21.339], [10.002, 3.982, 21.339], [14.092, -1.331, 21.339], [11.28, -1.331, 21.339], [12.814, 3.982, 21.339], [9.235, 1.326, 21.339], [13.325, -3.987, 21.339], [10.769, 6.639, 21.339], [14.859, 1.326, 21.339], [12.302, -2.659, 23.664], [13.836, 2.654, 23.664], [10.258, -0.003, 23.664], [6.679, -2.659, 23.664], [11.791, 5.31, 23.664], [8.212, 2.654, 23.664], [9.491, -2.659, 23.664], [11.024, 2.654, 23.664], [7.446, -0.003, 23.664], [14.603, 5.31, 23.664], [8.979, 5.31, 23.664], [13.069, -0.003, 23.664]]}, "run_times": ["search of a film's placings with PET-MAD (147 atoms): 68 s on 16 vCPUs (AMD EPYC).", "r²SCAN+rVV10 relaxation of a slab, 5 runs (48 to 147 atoms): 26 to 255 s each on 16 vCPUs (AMD EPYC)."]}